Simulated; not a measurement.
{"formula": "Ca2YSbO6", "space_group": "R3", "property": "infrared spectrum", "method": {"name": "r²SCAN, from the harmonic vibrations at Γ and the Born charges", "program": "dft", "known_error": "In our tests of r²SCAN on 200 measured infrared and Raman lines of 41 crystals, half of the frequencies were within 1.6% and nine in ten within 7%, soft ones worst, but no intensity was compared with a measurement."}, "notes": ["By symmetry, the optical modes are 9A + 9E, seen in both Raman and infrared spectra.", "Only a few kinds of bond are examined in naming a mode's motion, so it may also stretch others.", "The lines are at their harmonic, transverse frequencies. Stability away from Γ wasn't calculated. Intensities are areas, averaged over directions and for a mole of the formula as it's written. A relative one has the largest as 100. Brackets give the direction of the field that is absorbed. Only the main shares of the kinetic energy are given.", "The values leave out spin–orbit coupling.", "The remaining notes are on the crystal's structure and ground state.", "The gap in r²SCAN is typically 20 to 30% too narrow, by our tests."], "structure": {"cell": {"a": 5.688, "c": 14.411}, "sites": [["Ca", "3a", 0, 0, 0], ["Ca", "3a", 0, 0, 0.4979], ["Y", "3a", 0, 0, 0.2253], ["Sb", "3a", 0, 0, 0.7195], ["O", "9b", 0.0085, 0.4051, 0.4576], ["O", "9b", 0.0816, 0.711, 0.2993]], "relaxed_in": "r²SCAN", "starting_structure": "a calculated one from the Alexandria database"}, "values": {"infrared_active_lines": 18, "strongest_line_cm-1": 368, "its_intensity_km_per_mol": 2397, "total_intensity_km_per_mol": 7923, "highest_polar_longitudinal_frequency_cm-1": 728, "lines": [{"frequency_cm-1": 161, "symmetry": "A (∥ c)", "relative_intensity": 10, "raman_active": true, "kinetic_energy": "Ca 67%"}, {"frequency_cm-1": 181, "symmetry": "E (⊥ c)", "relative_intensity": 2, "raman_active": true, "kinetic_energy": "O 73%, Ca 24%"}, {"frequency_cm-1": 187, "symmetry": "A (∥ c)", "relative_intensity": 13, "raman_active": true, "kinetic_energy": "Ca 80%"}, {"frequency_cm-1": 211, "symmetry": "E (⊥ c)", "relative_intensity": 11, "raman_active": true, "kinetic_energy": "Ca 34%, O 33%, Y 20%"}, {"frequency_cm-1": 232, "symmetry": "E (⊥ c)", "relative_intensity": 27, "raman_active": true, "kinetic_energy": "Y 40%, Ca 33%, O 24%"}, {"frequency_cm-1": 238, "symmetry": "A (∥ c)", "relative_intensity": 15, "raman_active": true, "kinetic_energy": "Y 52%, O 24%, Ca 23%"}, {"frequency_cm-1": 248, "symmetry": "E (⊥ c)", "relative_intensity": 8, "raman_active": true, "kinetic_energy": "Ca 48%, O 39%"}, {"frequency_cm-1": 297, "symmetry": "E (⊥ c)", "relative_intensity": 3, "raman_active": true, "kinetic_energy": "O 42%, Ca 34%, Sb 18%"}, {"frequency_cm-1": 313, "symmetry": "A (∥ c)", "relative_intensity": 0, "raman_active": true, "kinetic_energy": "O 87%"}, {"frequency_cm-1": 328, "symmetry": "A (∥ c)", "relative_intensity": 25, "raman_active": true, "kinetic_energy": "O 63%, Sb 32%"}, {"frequency_cm-1": 350, "symmetry": "A (∥ c)", "relative_intensity": 0, "raman_active": true, "kinetic_energy": "O 85%"}, {"frequency_cm-1": 368, "symmetry": "E (⊥ c)", "relative_intensity": 100, "raman_active": true, "kinetic_energy": "O 72%, Sb 21%"}, {"frequency_cm-1": 436, "symmetry": "A (∥ c)", "relative_intensity": 5, "raman_active": true, "kinetic_energy": "O 98%"}, {"frequency_cm-1": 438, "symmetry": "E (⊥ c)", "relative_intensity": 11, "raman_active": true, "kinetic_energy": "O 98%"}, {"frequency_cm-1": 548, "symmetry": "E (⊥ c)", "relative_intensity": 6, "raman_active": true, "kinetic_energy": "O 99%", "motion": "stretches Sb–O"}, {"frequency_cm-1": 589, "symmetry": "A (∥ c)", "relative_intensity": 37, "raman_active": true, "kinetic_energy": "O 95%", "motion": "stretches Sb–O"}, {"frequency_cm-1": 604, "symmetry": "E (⊥ c)", "relative_intensity": 58, "raman_active": true, "kinetic_energy": "O 95%", "motion": "stretches Sb–O"}, {"frequency_cm-1": 725, "symmetry": "A (∥ c)", "relative_intensity": 0, "raman_active": true, "kinetic_energy": "O 100%", "motion": "stretches Sb–O"}]}, "ground_state": {"method": "r²SCAN", "program": "dft", "energy_above_hull_meV_per_atom": 22, "magnetic_order": "none"}, "notes_on_the_results": {"notes": ["The Born charges, as means over directions and each element's atoms, are 2.39 for Ca, 3.99 for Y, 4.77 for Sb and −2.26 for O. A line's dipole needn't follow from the mean Born charges, since their principal values run from −3.15 to −1.66 for O.", "The remaining notes are on the crystal's structure and ground state.", "The crystal lies 22 meV per atom above another structure of this formula, one from our own calculations in space group P2_1/c."]}, "run_times": {"this_property": ["r²SCAN DFPT Γ-point phonons, permittivity and Born charges with their ground state (10 atoms, 4×4×4 k-mesh, further k-points of its own for the field's response): 21 s on 16 vCPUs (Intel Xeon)."]}}